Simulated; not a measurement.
{"formula": "Sr2NiCuSb2", "space_group": "P-6m2", "property": "phonon-limited electrical resistivity", "method": {"name": "Harmonic phonons and their coupling to the electrons by linear response in PBEsol, with spin–orbit coupling, and then the Boltzmann equation, whose result our own script scales to the converged plasma energy", "program": "dft", "known_error": "In our tests on 16 heavy metals it gave 0.6 to 1.3 times the measured resistivities, and typically 0.85 times."}, "notes": ["The mesh of phonons stands for a supercell 13 Å wide. The electrons' smearing of 0.4 eV, with which the phonons were calculated, can hide a weak charge-density wave. For the sums over the Fermi surface, the phonons and their coupling were interpolated onto a much denser mesh.", "The resistivity that is given without an axis is the inverse of the conductivity's mean over directions, the mean free path is a mean too, and the plasma energy a root mean square.", "In our tests on 19 superconductors, which were without spin–orbit coupling, λ in PBEsol missed the value inferred from experiment by a factor of 1.4 on average.", "It's in PBEsol since we don't run r²SCAN's linear response with spin–orbit coupling."], "caution": "Some of these results are doubtful; see the notes after them.", "structure": {"cell": {"a": 4.389, "c": 9.119}, "sites": [["Sr", "2g", 0, 0, 0.2468], ["Ni", "1c", "1/3", "2/3", 0], ["Cu", "1f", "2/3", "1/3", 0.5], ["Sb", "1d", "1/3", "2/3", 0.5], ["Sb", "1e", "2/3", "1/3", 0]], "relaxed_in": "r²SCAN+rVV10", "starting_structure": "a calculated one from the Open Quantum Materials Database"}, "values": {"resistivity_300K_microohm_cm": 25, "resistivity_by_axis_300K_microohm_cm": {"a": 17, "c": 480}, "resistivity_rise_300K_percent_per_K": 0.35, "resistivity_77K_microohm_cm": 4.5, "resistivity_of_8nm_wire_along_best_of_three_axes_300K_microohm_cm": 29, "current_weighted_mean_free_path_300K_nm": 10, "drude_lifetime_300K_fs": 20, "electronic_thermal_conductivity_by_wiedemann_franz_300K_W_per_m_K": 30, "plasma_energy_eV": 3.1, "plasma_energy_by_axis_eV": {"a": 3.8, "c": 0.68}, "root_mean_square_fermi_speed_1e6_m_per_s": 0.46, "states_of_both_spins_at_fermi_level_per_eV_per_atom": 0.45, "electron_phonon_coupling_lambda": 0.2, "transport_electron_phonon_coupling": 0.21, "phonon_energy_below_which_half_of_the_transport_coupling_lies_meV": 12, "phonon_energy_below_which_half_of_the_resistivity_at_77K_lies_meV": 12}, "ground_state": {"method": "r²SCAN+rVV10", "program": "dft", "energy_above_hull_meV_per_atom": 40, "magnetic_order": "none"}, "notes_on_the_results": {"notes": ["The values aren't for the structure given, but for the one to which it relaxes again in PBEsol without dispersion forces or spin–orbit coupling, where its volume is 1.8% smaller.", "The density of states is averaged over much less than 0.1 eV, and a mean over that range differs from it.", "In μΩ cm, the resistivity is 1207 times the transport coupling, λ_tr, over the square of the plasma energy in eV, times 0.97 for how fully 300 K excites the phonons, and times 0.98 for the rest: the current favours the states that scatter least, and the bands change within kT of the Fermi level. The rise with temperature and the value at 77 K are by Ziman's formula, which at 77 K lay 10 to 80% above the full Boltzmann equation in our tests.", "The wire is a square one along a, the best of three directions at right angles, whose walls scatter every electron diffusely. Wires in other directions may differ: in our two tests on cubic metals, they gave up to 7% more in NiAl, and about twice as much in ReO₃.", "The mean free path isn't scaled to the converged plasma energy, and its convergence with the mesh for the Fermi surface wasn't checked. With an eighth of the points on the mesh for the Fermi surface, the resistivity comes out 1% lower, and the wire's differs by 1%. The full mesh's density of states is within 3% of the converged one. The phonons' own mesh wasn't refined. At q = (0.5, 0, 0) and q = (0.5, 0, 0.5) in the reciprocal axes of the cell that is given, where a distortion would double the primitive cell, the phonons are merely interpolated, so an instability there could be missed."]}, "run_times": {"this_property": ["PBEsol single point, 2 runs (6 atoms): 14 s (81 k-points) and 15 s (726 k-points) on 4 vCPUs (Intel Xeon).", "PBEsol relaxation, 2 runs (6 atoms): 23 s (726 k-points, 4 steps) and 42 s (324 k-points, 5 steps) on 4 vCPUs (Intel Xeon).", "PBEsol+SOC DFPT electron–phonon coupling with its ground state, Boltzmann resistivity and Eliashberg equations (6 atoms, 486 k-points, 18-point q-mesh, 9,216-point fine k- and q-mesh): 64 min on 60 vCPUs (Intel Xeon).", "Together these used 64 vCPU-hours."]}}